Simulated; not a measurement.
{"formula": "Hf2TeSe3", "space_group": "P-3m1", "property": "relaxed structure and formation energy", "method": {"name": "r²SCAN+rVV10", "program": "dft", "known_error": "On layered crystals in our tests, it missed measured formation enthalpies by 0.08 eV per atom and volumes by 1.9% on average. Its competing phases and elements may have used any of our builds. Put on one zero, their energies agreed within 0.13 meV per atom in nine of ten, but about one magnetic run in fifty ended in another state."}, "notes": ["A learned potential took the relaxation's first steps, and DFT finished it. No distortion of lower symmetry was looked for, except any that an order of spins or orbitals brings, so the crystal may be unstable against one.", "The hull is built from a list of measured and predicted phases of these elements, in the same method. Most of those were relaxed by a learned potential and then loosely by DFT, which in a few left the potential's cell as it was.", "In our tests the cohesive energies of 22 transition metals missed by 0.4 eV per atom on average, and a compound carries its elements' errors in proportion.", "A label such as Hf1 counts that element's sites, in the structure's order.", "The formation energy is relative to hcp Hf, trigonal Te and trigonal Se.", "Our list of phases has no other structure of this formula, so none was compared.", "With spin–orbit coupling a gap in r²SCAN+rVV10 is usually too narrow, so it needn't be nearer the real one than the gap without."], "caution": "Some of these results are doubtful; see the notes after them.", "values": {"formation_energy_eV_per_atom": -1.394, "energy_above_hull_meV_per_atom": 11, "cohesive_energy_eV_per_atom": 5.39, "band_gap_eV": 0.22, "gap_is_direct": false, "least_direct_gap_eV": 0.34, "density_g_per_cm3": 7.43, "volume_Å3_per_atom": 26.87, "magnetic_order": "none", "formation_energy_with_spin_orbit_eV_per_atom": -1.391, "band_gap_with_spin_orbit_eV": 0.0, "states_at_fermi_level_with_spin_orbit_per_eV_per_atom": 0.006, "dimensions_of_bonding": 2, "is_polar": false, "nearest_neighbours_Å": {"Hf–Se": 2.67, "Hf–Te": 2.87}, "neighbours": {"Hf1": "6 Se at 2.68 Å [HfSe₆ octahedron]", "Hf2": "4 Se at 2.67 Å and 2 Te at 2.87 Å [HfSe₄Te₂ octahedron, angles 87 to 93°]", "Te": "3 Hf at 2.87 Å", "Se": "3 Hf (2 at 2.67 and 1 at 2.68 Å)"}, "shortest_distances_of_other_pairs_Å": {"Hf–Hf": 3.8}, "lowest_mixture_of_other_formulas": [{"formula": "HfSe2", "space_group": "P-3m1", "share_of_atoms": 0.75, "formation_energy_eV_per_atom": -1.545, "structure_is_from": "the Materials Project"}, {"formula": "HfTe2", "space_group": "P-3m1", "share_of_atoms": 0.25, "formation_energy_eV_per_atom": -0.981, "structure_is_from": "the Materials Project"}], "energy_above_that_mixture_meV_per_atom": 11}, "structure": {"cell": {"a": 7.606, "c": 6.437}, "sites": [["Hf", "1a", 0, 0, 0], ["Hf", "3e", 0.5, 0, 0], ["Te", "2d", "1/3", "2/3", 0.2861], ["Se", "6i", 0.1668, 0.8332, 0.7625]], "relaxed_in": "r²SCAN+rVV10", "before_relaxation": {"source": "a calculated one from the Alexandria database", "space_group": "P-3m1", "cell": {"a": 7.634, "c": 6.956}, "sites": [["Hf", "1a", 0, 0, 0], ["Hf", "3e", 0.5, 0, 0], ["Te", "2d", "1/3", "2/3", 0.2691], ["Se", "6i", 0.167, 0.833, 0.7783]]}}, "notes_on_the_results": {"notes": ["The values with spin–orbit coupling rest on a further run, with no atom moved. All the others leave it out. The states at the Fermi level that it has with the coupling are averaged over about 0.1 eV, and the mesh of k-points doesn't resolve so few.", "With a gap as narrow as this crystal's, r²SCAN+rVV10 can put the wrong valley lowest, as it does in Ge.", "Through its 6 Se, Hf1 shares edges with 6 Hf. Through its 2 Te and 4 Se, Hf2 shares edges with 6 Hf.", "The strongest bonds, judged by their lengths, form layers, and the shortest contact between those is Te–Se at 3.77 Å.", "No moments survive from a start with parallel spins.", "The band gap is indirect, from Γ to A. The least direct gap lies at A.", "With spin–orbit coupling it has no gap, as the valence and conduction bands touch.", "In r²SCAN+rVV10, a gap as narrow as this crystal's is often half the real one, or less."]}, "run_times": {"relaxation_and_ground_state": ["The learned potential PET-MAD, first guess at the structure, which DFT may not use (12 atoms): 16 s on 4 vCPUs (AMD EPYC).", "r²SCAN+rVV10 single point, 5 runs (12 atoms): from 9 s (48 k-points, light settings) to 29 s (144 k-points) on 4 vCPUs (Intel Xeon), summing to 86 s.", "r²SCAN+rVV10 relaxation, 2 runs (12 atoms): 9 s (150 k-points, 4 steps) and 13 s (80 k-points, 6 steps) on 16 vCPUs (AMD EPYC).", "r²SCAN+rVV10 single point with band energies (12 atoms, 80 k-points, bands at 68 k-points): 9 s on 16 vCPUs (AMD EPYC).", "r²SCAN+rVV10 single point with band energies, 2 runs (12 atoms, 80 k-points): 10 s (bands at 11 k-points) and 11 s (bands at 13 k-points) on 4 vCPUs (AMD EPYC).", "r²SCAN+rVV10+SOC single point with band energies (12 atoms, 48 k-points, bands at 8 k-points): 11 s on 16 vCPUs (AMD EPYC).", "r²SCAN+rVV10+SOC single point with density of states (12 atoms, 80 k-points, 640-point k-mesh for the density of states): 5.7 min on 16 vCPUs (Intel Xeon).", "Together these used 1.8 vCPU-hours."]}}